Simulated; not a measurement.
{"formula": "LaAuGe0.25Sn0.75", "space_group": "P6_3mc", "property": "random alloy", "of": {"alloy": "LaAuGe1-xSnx", "x": 0.75}, "method": {"name": "r²SCAN on a special quasirandom cell of 60 atoms, at 0 K and without the entropy of mixing", "program": "The DFT code, and icet 4.0 for the arrangement", "known_error": "We have no test on such alloys, and in our tests on eight alloys of two metals, the mixing energy missed the measured or fitted one by 17 meV per atom on average, and by 48 in Cu–Au."}, "notes": ["Neither end member was found to have moments, and the cell was calculated without spin.", "The distances are means over each shared site's 3 nearest atoms.", "r²SCAN puts grey tin, the reference for Sn, about 0.1 eV per atom too far below white tin, the metal (against the real difference in Mehl et al., arXiv:2010.07168). So a metal's formation energy can be about 0.1 eV too high for each Sn atom, as our fit to measured intermetallics also finds, with a wide scatter. That changes its energy above the hull only where elemental Sn is a competing phase."], "values": {"mixing_energy_meV_per_atom": 8.5, "interaction_parameter_eV_per_shared_site": 0.136, "formation_energy_eV_per_atom": -0.953, "density_g_per_cm3": 9.51, "volume_Å3_per_atom": 25.8, "volume_above_vegards_law_percent": 0.1, "mean_nearest_neighbour_distances_Å": {"Au–Ge": 2.67, "Au–Sn": 2.79}}, "structure": {"cell": {"a": 4.691, "c": 8.12}, "sites": [["La", "2a", 0, 0, 0], ["Au", "2b", "1/3", "2/3", 0.2161], [{"Ge": 0.25, "Sn": 0.75}, "2b", "1/3", "2/3", 0.7766]], "relaxed_in": "r²SCAN", "starting_structure": "one between the relaxed LaAuGe and LaAuSn, both begun in the structure of LaAuGe, which is a measured one from the Crystallography Open Database"}, "ground_state": {"method": "r²SCAN", "program": "dft", "energy_above_hull_meV_per_atom": 8}, "notes_on_the_results": {"notes": ["The mixing energy takes the end members on the cell's own k-points, and would be 8.5 meV per atom with them on their usual meshes. In our tests on small cells of metals, the k-points left errors of up to 4 meV per atom in the mixing energy.", "The structure is the supercell's average, in LaAuGe's symmetry, and the atoms lie up to 0.23 Å from its sites. A learned potential took the relaxation's first steps, and DFT finished it.", "The formation energy is relative to double hcp La, fcc Au, diamond Ge and grey Sn."]}, "run_times": {"this_property": ["r²SCAN single point, 6 runs (6 atoms): from 9 s (75 k-points, spin-polarised) to 18 s (726 k-points) on 4 vCPUs, summing to 72 s.", "r²SCAN relaxation, 2 runs (6 atoms): 19 s (144 k-points, 6 steps) and 23 s (405 k-points, 7 steps) on 4 vCPUs.", "r²SCAN relaxation (6 atoms, 726 k-points, 6 steps): 11 s on 16 vCPUs (AMD EPYC).", "r²SCAN single point with band energies, 3 runs (6 atoms, 405 k-points): from 15 s (bands at 25 k-points) to 29 s (bands at 147 k-points) on 4 vCPUs, summing to 61 s.", "r²SCAN single point with band energies (6 atoms, 405 k-points, bands at 417 k-points): 13 s on 16 vCPUs (AMD EPYC).", "r²SCAN single point with density of states (6 atoms, 196 k-points, 1,568-point k-mesh for the density of states): 18 s on 4 vCPUs (Intel Xeon).", "r²SCAN+SOC single point with density of states (6 atoms, 196 k-points, 1,568-point k-mesh for the density of states): 23 s on 16 vCPUs (AMD EPYC).", "r²SCAN+SOC single point with band energies (6 atoms, 196 k-points, bands at 11 k-points): 39 s on 4 vCPUs (Intel Xeon).", "The learned potential PET-MAD, first guess at the structure, which DFT may not use (6 atoms): 12 s on 4 vCPUs (AMD EPYC).", "r²SCAN single point, 6 runs (6 atoms): from 5 s (320 k-points, light settings) to 11 s (726 k-points) on 4 vCPUs (AMD EPYC), summing to 44 s.", "r²SCAN single point, 3 runs: from 25 s (6 atoms, 640 k-points) to 4.3 min (60 atoms, 64 k-points) on 16 vCPUs (Intel Xeon), summing to 5.4 min.", "r²SCAN relaxation, 2 runs (6 atoms, 7 steps): 11 s (144 k-points) and 13 s (320 k-points) on 4 vCPUs (AMD EPYC).", "r²SCAN relaxation (60 atoms, 36 k-points, 6 steps): 4.3 min on 16 vCPUs (AMD EPYC).", "r²SCAN single point with band energies, 2 runs (6 atoms, 320 k-points): 7 s (bands at 11 k-points) and 12 s (bands at 128 k-points) on 4 vCPUs (AMD EPYC).", "r²SCAN single point with band energies (6 atoms, 320 k-points, bands at 384 k-points): 8 s on 16 vCPUs (Intel Xeon).", "The learned potential PET-MAD, relaxations of the shaken end members, with the choice of their supercell, 2 runs: 1.7 min (60 atoms) and 2.3 min (96 atoms) on 4 vCPUs (AMD EPYC).", "HSE06 single point with band energies, 2 runs (6 atoms, 144 k-points, bands at 5 k-points): 26 to 31 s each on 16 vCPUs (AMD EPYC).", "icet and the learned potential PET-MAD, search for a special quasirandom structure, and its relaxation to start DFT from (60 atoms): 27 s on 4 vCPUs (AMD EPYC).", "Together these used 3.8 vCPU-hours.", "Of these, the runs added for a random alloy's supercell (methods run: r²SCAN, a learned potential, HSE06) used 3.6 vCPU-hours.", "A calculation may also rest on runs that weren't added for it.", "Its runs, timed or not, include those on its pure end members."]}}